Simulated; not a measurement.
{"formula": "Mo3Te4", "space_group": "R-3", "property": "Raman spectrum", "method": {"name": "harmonic modes at Γ, from force constants by perturbation theory in r²SCAN", "program": "The DFT code, with our own scripts for the modes and their symmetries", "known_error": "In our tests on 8 metals, half of 23 measured Raman lines were met within 2.1%, but three were 13 to 15% off."}, "notes": ["Only a few kinds of bond are examined in naming a mode's motion, so it may also stretch others.", "The lines' areas aren't calculated.", "The k-points can move a metal's low modes far: in our tests a denser mesh raised one by half in one metal, and made a large imaginary one real in another.", "The values leave out spin–orbit coupling."], "caution": "Some of these results are doubtful; see the notes after them.", "structure": {"cell": {"a": 10.367, "c": 11.922}, "sites": [["Mo", "18f", 0.0132, 0.155, 0.4049], ["Te", "6c", 0, 0, 0.2149], ["Te", "18f", 0.0091, 0.371, 0.2536]], "relaxed_in": "r²SCAN", "starting_structure": "a measured one from the Crystallography Open Database"}, "values": {"lines_allowed_by_symmetry": 14, "strongest_line_cm-1": null, "strongest_line_percent_of_area": null, "strongest_line_efficiency_1e-9_per_cm_per_sr": null, "total_efficiency_1e-9_per_cm_per_sr": null, "lines": [{"frequency_cm-1": 59, "symmetry": "Ag", "kinetic_energy_and_motion": "Te 86%"}, {"frequency_cm-1": 64, "symmetry": "Eg", "kinetic_energy_and_motion": "Te 85%"}, {"frequency_cm-1": 93, "symmetry": "Eg", "kinetic_energy_and_motion": "Te 99%"}, {"frequency_cm-1": 101, "symmetry": "Ag", "kinetic_energy_and_motion": "Te 92%"}, {"frequency_cm-1": 117, "symmetry": "Eg", "kinetic_energy_and_motion": "Te 95%"}, {"frequency_cm-1": 123, "symmetry": "Ag", "kinetic_energy_and_motion": "Te 86%"}, {"frequency_cm-1": 139, "symmetry": "Eg", "kinetic_energy_and_motion": "Te 90%"}, {"frequency_cm-1": 161, "symmetry": "Ag", "kinetic_energy_and_motion": "Te 96%"}, {"frequency_cm-1": 174, "symmetry": "Ag", "kinetic_energy_and_motion": "Mo 82%, Te 18%; stretches Mo–Te"}, {"frequency_cm-1": 186, "symmetry": "Eg", "kinetic_energy_and_motion": "Mo 93%; stretches Mo–Te"}, {"frequency_cm-1": 195, "symmetry": "Eg", "kinetic_energy_and_motion": "Mo 89%; stretches Mo–Te"}, {"frequency_cm-1": 248, "symmetry": "Ag", "kinetic_energy_and_motion": "Mo 87%; stretches Mo–Te"}, {"frequency_cm-1": 256, "symmetry": "Eg", "kinetic_energy_and_motion": "Mo 88%; stretches Mo–Te"}, {"frequency_cm-1": 262, "symmetry": "Ag", "kinetic_energy_and_motion": "Mo 90%; stretches Mo–Te"}], "optical_modes_by_where_symmetry_allows_them": {"Raman": "7Ag + 7Eg", "infrared": "6Au + 6Eu"}}, "ground_state": {"method": "r²SCAN", "program": "dft", "energy_above_hull_meV_per_atom": 0, "magnetic_order": "none"}, "notes_on_the_results": {"notes": ["In r²SCAN the crystal has no gap, so any laser would be in resonance.", "A separate calculation of its harmonic spectrum, by frozen waves, found no imaginary mode at its own wavevectors.", "The remaining notes are on the crystal's structure and ground state.", "Its volume ends 6% larger than in the measured structure from which it began, which is beyond the usual error."]}, "run_times": {"this_property": ["r²SCAN DFPT Γ-point phonons with their ground state (14 atoms, 250 k-points): 45 min on 16 vCPUs (AMD EPYC)."]}}